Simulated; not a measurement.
{"formula": "LaV2Si2C", "space_group": "P4/mmm", "property": "relaxed structure and formation energy", "method": {"name": "r²SCAN", "program": "dft", "known_error": "On magnetic metals in our tests, it missed measured formation enthalpies by 0.08 eV per atom and volumes by 2% on average. Its competing phases and elements may have used any of our builds. Put on one zero, their energies agreed within 0.13 meV per atom in nine of ten, but about one magnetic run in fifty ended in another state."}, "notes": ["A learned potential took the relaxation's first steps, and DFT finished it. No distortion of lower symmetry was looked for, except any that an order of spins or orbitals brings, so the crystal may be unstable against one.", "The hull is built from a list of measured and predicted phases of these elements, in the same method. Most of those were relaxed by a learned potential and then loosely by DFT, which in a few left the potential's cell as it was.", "In our tests the cohesive energies of 22 transition metals missed by 0.4 eV per atom on average, and a compound carries its elements' errors in proportion.", "The states at the Fermi level are averaged over about 0.1 eV.", "Our list of phases has no other structure of this formula, so none was compared.", "r²SCAN can give a metal moments that are too large, or that the real one lacks, and can choose the wrong order."], "caution": "Some of these results are doubtful; see the notes after them.", "values": {"formation_energy_eV_per_atom": -0.67, "energy_above_hull_meV_per_atom": 41, "cohesive_energy_eV_per_atom": 5.71, "band_gap_eV": 0.0, "states_at_fermi_level_per_eV_per_atom": 0.41, "unenhanced_sommerfeld_coefficient_mJ_per_K2_per_mol_of_atoms": 0.96, "density_g_per_cm3": 5.48, "volume_Å3_per_atom": 15.59, "magnetic_order": "ferromagnetic", "kind_of_order_is_decided_in_this_method": false, "net_moment_μB_per_formula_unit": 1.66, "dimensions_of_bonding": 3, "is_polar": false, "nearest_neighbours_Å": {"V–C": 2.05, "Si–Si": 2.5, "La–C": 2.79}, "neighbours": {"La": "2 C at 2.79 Å (180° apart), 8 Si at 3.15 Å and 8 V at 3.46 Å", "V": "2 C at 2.05 Å (180° apart), 4 Si at 2.56 Å, 4 V at 2.90 Å and 4 La at 3.46 Å", "Si": "1 Si at 2.50 Å, 4 V at 2.56 Å and 4 La at 3.15 Å [1 more Si at 3.08 Å]", "C": "4 V at 2.05 Å and 2 La at 2.79 Å [CV₄La₂ octahedron]"}, "lowest_mixture_of_other_formulas": [{"formula": "V6C5", "space_group": "P3_112", "share_of_atoms": 0.333, "formation_energy_eV_per_atom": -0.662, "structure_is_from": "the Materials Project"}, {"formula": "V10Si6C", "space_group": "P-31m", "share_of_atoms": 0.258, "formation_energy_eV_per_atom": -0.683, "structure_is_by_analogy": true}, {"formula": "La3Si4", "space_group": "Immm", "share_of_atoms": 0.247, "formation_energy_eV_per_atom": -0.783, "structure_is_from": "Alexandria"}, {"formula": "La3Si5", "space_group": "P-62c", "share_of_atoms": 0.162, "formation_energy_eV_per_atom": -0.753, "structure_is_by_analogy": true}], "energy_above_that_mixture_meV_per_atom": 41}, "structure": {"cell": {"a": 4.095, "c": 5.579}, "sites": [["La", "1a", 0, 0, 0], ["V", "2e", 0, 0.5, 0.5], ["Si", "2h", 0.5, 0.5, 0.2244], ["C", "1b", 0, 0, 0.5]], "relaxed_in": "r²SCAN", "before_relaxation": {"source": "a calculated one from the Alexandria database", "space_group": "P4/mmm", "cell": {"a": 4.081, "c": 5.589}, "sites": [["La", "1a", 0, 0, 0], ["V", "2e", 0, 0.5, 0.5], ["Si", "2h", 0.5, 0.5, 0.2247], ["C", "1b", 0, 0, 0.5]]}}, "notes_on_the_results": {"notes": ["The formation energy is relative to double hcp La, bcc V, diamond Si and graphite.", "The magnetic order is undecided, since the lowest states are too close to rank with confidence."]}, "run_times": {"relaxation_and_ground_state": ["The learned potential PET-OMat, first guess at the structure, which DFT may not use (6 atoms): 8 s on 4 vCPUs (Intel Xeon).", "r²SCAN single point, 13 runs: from 6 s (6 atoms, 96 k-points, spin-polarised) to 18 s (6 atoms, 864 k-points, spin-polarised) on 4 vCPUs (AMD EPYC), summing to 2.4 min.", "r²SCAN single point, 5 runs (spin-polarised): from 9 s (24 atoms, 90 k-points, light settings) to 21 s (24 atoms, 216 k-points) on 16 vCPUs (AMD EPYC), summing to 61 s.", "r²SCAN relaxation, 3 runs (spin-polarised, 5 steps): from 10 s (6 atoms, 392 k-points) to 18 s (24 atoms, 175 k-points) on 16 vCPUs (AMD EPYC), summing to 38 s.", "r²SCAN single point with band energies (6 atoms, 864 k-points, bands at 205 k-points, spin-polarised): 10 s on 16 vCPUs (AMD EPYC).", "Together these used 39 vCPU-minutes."]}}